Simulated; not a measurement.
{"fragment": "Mo(NH2)F2", "formula": "MoH2NF2", "face": "β-Mo₂N(001)", "about": "Part of a network of reactions for the thermal atomic layer deposition of Mo2N on itself. The slab was cut from the crystal at rev-vdW-DF2's lattice (a = 4.244, c = 7.987 Å), and is 10.3 Å thick, with its lowest 67% of atoms held and Mo and N outermost. In rev-vdW-DF2 it had the lowest surface energy of 12 endings with the film's own formula, of 8 low-index faces that aren't polar, each in its smallest cell. In rev-vdW-DF2's tests of this slab with Cl, CO and an adatom, a finer k-mesh than the energies' moved an energy of adsorption by up to 0.03 eV (1.3%), a wider cell (where the site was the same) by 0.01 eV (0.4%), and more held layers by 0.01 eV (0.6%), where the percentages are of those energies' mean size. In rev-vdW-DF2 3.5% of the bulk crystal's phonon modes are imaginary, down to 125i cm⁻¹, so it may distort, though this slab didn't. By that functional's static energies this ending would take up more N wherever the film is stable, so a lone fragment here binds to a face that would probably be partly covered. Vibrations are taken on a rigid slab, so by the reduced mass the stretch of a bond to one of its N, other than H's, can be a quarter or more too low. The film is taken to be this form of the crystal, though it may grow in another, or be amorphous.", "method": "Plane-wave PAW DFT. rev-vdW-DF2 made the structures and vibrations, from starts that learned potentials proposed, and r²SCAN+rVV10, optB88-vdW and RPBE are single points on those structures. optB88-vdW is close kin to rev-vdW-DF2, so their agreement shows little, and RPBE has no dispersion, so it binds large fragments too weakly. A star marks what is adsorbed. Each fragment is alone in its cell on a clean face, where a film that grows is crowded and rough. Energies are electronic, with no zero-point energy unless they say so. The slab is Mo72N36, with its lowest 72 atoms held, in a cell of 1.08 nm² by 27.5 Å, with a dipole correction. Its k-mesh is 2×2 shifted for structures and 3×3 shifted for energies, which are extrapolated from a Gaussian smearing of 0.2 eV. Each energy had a search for lower electronic states. rev-vdW-DF2's also tested for a magnet, and the other methods have spin only where it found one. Free molecules and solids were relaxed in rev-vdW-DF2 too, in cells and meshes of their own, and each method has one cutoff for them and the slab. Atoms count as bonded within 1.22 times the sum of their covalent radii plus 0.1 Å, and hollows of different stacking aren't told apart. Wavenumbers are with the slab held still, so by the reduced mass the stretch of a bond to one of its atoms is too low, by up to about half where that atom is much the lighter.", "search": "The learned potential PET-MAD relaxed 112 starts, which were made by docking it at random sites. It then tried 64 changes to the lowest. Another learned potential relaxed 144 more starts. DFT relaxed 4 of the proposed structures.", "known_errors": ["Against 9 binding energies of H, O and small molecules on Ru, Rh and Ir, derived from measurements, the mean absolute error was 0.33 eV (29% of the mean size) in rev-vdW-DF2, 0.49 (43%) in r²SCAN+rVV10, 0.33 (29%) in optB88-vdW and 0.29 (25%) in RPBE. In rev-vdW-DF2, all of them were too strong. RPBE's error is mostly that of NH₃ and two alkanes, which it binds too weakly or not at all. In rev-vdW-DF2, 7 differences between them of over 0.2 eV (0.61 on average) were 25% off, and 100% had the right sign. So rev-vdW-DF2 missed our pass mark (0.2 eV and 25%, with differences under 50% off and 85% right in sign). Trends between faces are barely tested. No measured case had a halogen, a precursor or a large ligand, or was on Mo or a compound.", "In all 26 whole reactions that were checked against tabulated enthalpies (of metal halides, carbonyls and RuO₄), all four methods put the way from the gaseous precursor to the film too far uphill, by a mean 1.6 to 1.9 eV a molecule (47% to 57% of the mean size). Their spread doesn't show this error, and how it's shared among the steps is unknown.", "A random 75 early fragments were searched again, about three times as hard and from another seed. In rev-vdW-DF2 that found a state over 0.1 eV lower (3% of a mean formation energy) in 6 of them, by at most 0.8 eV. The larger ones among them had had about 50 to 65 starts on PET-MAD, where later ones have 112."], "first_starts_that_became_something_else_on_PET-MAD": {"Mo(NH2)F* + F*": 11, "MoF2* + NH2*": 2}, "formation_energy_eV": {"reaction": "Mo(solid) + 2 HF(g) + NH3(g) → Mo(NH2)F2* + 1.5 H2(g)", "rev-vdW-DF2": -3.19, "r²SCAN+rVV10": -3.56, "optB88-vdW": -3.41, "RPBE": -2.06, "range": "1.50 eV, 49% of their mean size (0.37 eV without RPBE)", "signs": "agree"}, "in_rev-vdW-DF2": {"bonded": "Mo to 4 Mo; F to 1 Mo; N to 1 Mo", "bonds_to_the_slab_Å": {"Mo1–Mo(s)": [2.62, 2.62, 2.8, 2.84], "F2–Mo(s)": [2.07], "N4–Mo(s)": [2.11]}, "own_bonds_Å": {"Mo1–F2": 2.05, "Mo1–F3": 1.92, "Mo1–N4": 2.08, "N4–H5": 1.03, "N4–H6": 1.03}, "bader_charge_e": -0.63, "bader_charges_e": {"Mo1": 1.1, "F2": -0.67, "F3": -0.65, "N4": -1.15, "H5": 0.37, "H6": 0.37}, "work_function_eV": {"clean": 4.15, "with_it": 4.76}, "d_band_centre_of_the_bonded_atoms_when_clean_eV": -0.3, "largest_move_of_a_slab_atom_Å": 0.15, "wavenumbers_cm-1": "46 114 152 175 187 198 225 360 446 468 538 583 594 689 753 1481 3335 3410", "poses_and_their_eV_above_it_on_the_structures_mesh": [["Mo to 4 Mo; F to 1 Mo; N to 1 Mo", 0.0], ["Mo to 4 Mo; F to 1 Mo; N to 1 Mo", 0.08], ["Mo to 4 Mo; F to 1 Mo (×2); N to 1 Mo", 0.26], ["Mo to 4 Mo; F to 1 Mo (×2); N to 1 Mo", 0.38]], "structure_Å": "Mo1 0.00 0.00 1.50; F2 -1.45 -1.44 1.73; F3 -0.04 -0.06 3.42; N4 1.46 1.45 1.78; H5 2.29 1.11 2.28; H6 1.12 2.29 2.27; Mo(s) 1.54 1.53 -0.32; Mo(s) -1.49 -1.48 -0.34; Mo(s) 1.44 -1.39 -0.19; Mo(s) -1.38 1.45 -0.19"}, "run_times": ["a search for a fragment's poses with the learned potential PET-MAD (114 atoms): 653 s on 16 vCPUs (AMD EPYC).", "relaxations with a learned potential, and not DFT (114 atoms): 11 s on one shared H100.", "rev-vdW-DF2 relaxation of a slab, 5 runs (108 to 114 atoms): 56 to 550 s each on 16 vCPUs (AMD EPYC, Intel Xeon).", "rev-vdW-DF2 single point on a slab, with a search for lower electronic states, 3 runs (108 to 114 atoms): 31 to 2,734 s each on 16 vCPUs (AMD EPYC, Intel Xeon).", "r²SCAN+rVV10 single point on a slab, with a search for lower electronic states, 2 runs (108 to 114 atoms): 227 to 428 s each on 16 vCPUs (AMD EPYC, Intel Xeon).", "optB88-vdW single point on a slab, with a search for lower electronic states, 2 runs (108 to 114 atoms): 78 to 95 s each on 16 vCPUs (AMD EPYC, Intel Xeon).", "RPBE single point on a slab, with a search for lower electronic states, 2 runs (108 to 114 atoms): 122 to 638 s each on 16 vCPUs (Intel Xeon).", "rev-vdW-DF2 force constants of an adsorbate by finite differences in the DFT code (114 atoms): 1,092 s on 16 vCPUs (Intel Xeon)."]}